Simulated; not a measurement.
{"formula": "CuHg2GaTe4", "space_group": "I-42m", "property": "electronic permittivity and Born charges", "method": {"name": "HSE06 perturbation theory, with the ions held, on the structure from r²SCAN+rVV10", "program": "dft", "known_error": "In our tests of HSE06 on 19 crystals without moments, the electronic permittivity was typically 2% from the measured one, and at worst 35% too low."}, "notes": ["The structure's stability wasn't tested in HSE06.", "The remaining notes are on the crystal's structure and ground state.", "r²SCAN+rVV10 puts Cu's and Ag's filled d levels too high, so such a compound's gap is typically 0.6 to 1.1 eV too narrow, and can close."], "caution": "Some of these results are doubtful; see the notes after them.", "values": {"electronic_permittivity": null, "refractive_index": null, "principal_refractive_indices": null, "birefringence": null, "reflectance_below_the_gap": null, "electronic_polarisability_Å3_per_formula_unit": null, "electronic_permittivity_tensor": null, "born_charges_e": null}, "structure": {"cell": {"a": 6.214, "c": 12.686}, "sites": [["Cu", "2a", 0, 0, 0], ["Hg", "4d", 0, 0.5, 0.25], ["Ga", "2b", 0, 0, 0.5], ["Te", "8i", 0.245, 0.245, 0.1117]], "relaxed_in": "r²SCAN+rVV10", "starting_structure": "a calculated one, made by putting other elements into a structure from the Materials Project or the Crystallography Open Database and relaxing it with the learned potential PET-OMat"}, "ground_state": {"method": "r²SCAN+rVV10", "program": "dft", "energy_above_hull_meV_per_atom": 13, "magnetic_order": "none"}, "notes_on_the_results": {"notes": ["The numbers that follow are only as calculated, and are too unsure to count as results. The response to a field didn't converge with the k-points of our usual mesh, and no finer one was run.", "Electronic permittivity ε∞, with the ions held: 9.81 in the plane of a and b and 9.74 along c, with a mean of 9.78. Well below the gap and above the vibrations, the mean gives a refractive index of 3.128, and the birefringence is 0.010, with the lower index for a field along c.", "Born charges in e, as means over directions: Cu +0.94, Hg +2.88, Ga +2.62, Te −2.33 (principal values −2.82, −2.47 and −1.70).", "Where the gap without exact exchange is narrow or closed, as it is here, HSE06's electronic permittivity can be far off.", "Spin–orbit coupling closes the gap in r²SCAN+rVV10, so these values, which leave it out, may be far off.", "The remaining notes are on the crystal's structure and ground state.", "Another structure of this formula, one from Alexandria in space group I-4, lies 13 meV per atom below the crystal."]}, "run_times": {"this_property": ["HSE06 single point (8 atoms, 32 k-points): 19 s on 16 vCPUs (AMD EPYC).", "HSE06 DFPT permittivity and Born charges with their ground state (8 atoms, 32 k-points): 16 min on 16 vCPUs (AMD EPYC).", "Together these used 4.4 vCPU-hours."]}}